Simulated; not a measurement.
{"formula": "SbF3", "space_group": "Ama2", "property": "relaxed structure and ground state", "method": {"name": "AM05", "program": "VASP 6.6.1", "in_general": "The crystal is relaxed with density functional theory in VASP, a plane-wave PAW code, using AM05, a GGA functional, with spin. DFT starts from a learned potential's guess (PET-MAD or PET-OMat) where that lies near the starting structure, and from the starting structure too where the guess goes far. A few collinear magnetic orders are tried wherever a moment survives, and the relaxation keeps the starting symmetry unless such an order lowers it. All this is at 0 K, for perfectly ordered crystals, without zero-point energy, spin–orbit coupling, a Hubbard U or long-range dispersion forces. VASP gives the energies, forces and stresses, and our own optimiser moves the atoms and the cell, with the stress corrected for the finite cutoff."}, "structure": {"cell": {"a": 6.985, "b": 7.95, "c": 5.239}, "sites": [["Sb", "4b", 0.25, 0.2207, 0], ["F", "4b", 0.25, 0.4434, 0.1524], ["F", "8c", 0.0582, 0.3004, 0.7477]], "relaxed_in": "AM05", "starting_structure": "a measured one from the Crystallography Open Database", "before_relaxation": {"space_group": "Ama2", "cell": {"a": 7.26, "b": 7.46, "c": 4.95}, "sites": [["Sb", "4b", 0.25, 0.2138, 0], ["F", "4b", 0.25, 0.4474, 0.153], ["F", "8c", 0.0685, 0.294, 0.7398]]}}, "values": {"volume_Å3_per_atom": 18.18, "density_g_per_cm3": 4.08, "band_gap_eV": 4.48, "least_direct_gap_eV": 4.7, "magnetic_order": "none"}, "measured": ["Measured at an unlisted temperature: a = 7.260 Å, b = 7.460 Å and c = 4.950 Å (Journal of the Chemical Society A: Inorganic, Physical, Theoretical, page 2751, 1970; COD 1527327). The relaxed volume is 8.5% larger. In the measured cell, the relaxed fractional coordinates put every atom within 0.10 Å of its measured place."], "notes_on_the_results": {"notes": ["Relaxed SbF₃: space group Ama2, 8 atoms in the primitive cell, 18.18 Å³ per atom, 4.08 g/cm³", "Neighbours: Sb has 5 F (1 at 1.94, 2 at 1.99 and 2 at 2.52 Å) [SbF₃ trigonal pyramid; 1 more F at 2.86 Å]. F1 has 1 Sb at 1.94 Å. F2 has 2 Sb at 1.99 and 2.52 Å (154° apart).", "The strongest bonds, judged by their lengths, form separate SbF₃ groups, and the shortest contact between those is Sb–F at 2.52 Å.", "Elemental F couldn't be calculated in AM05, so there is no formation energy.", "Magnetism: no moments survive from a start with parallel spins.", "Band gap (AM05): 4.48 eV, indirect, from the zone-boundary point k = (0, 1, 0) to Γ. The least direct gap is 4.70 eV, at the zone-boundary point k = (0, 1, 0). Here k is in the reciprocal axes of the conventional cell."]}, "run_times": {"this_calculation": ["VASP, AM05 single point (8 atoms, 48 k-points, spin-polarised, light settings): 31 s on 16 vCPUs (Intel Xeon).", "The learned potential PET-OMat, finite-difference Hessian to precondition DFT's relaxation, 3 runs (8 atoms): 9 to 10 s each on 4 vCPUs (AMD EPYC), summing to 28 s.", "VASP, AM05 relaxation, 3 runs (8 atoms): from 41 s (45 k-points, 3 steps) to 2.5 min (48 k-points, 10 steps) on 16 vCPUs (Intel Xeon), summing to 4.7 min.", "VASP, AM05 single point with band energies (8 atoms, 60 k-points, bands at 112 k-points): 75 s on 16 vCPUs (AMD EPYC).", "Together these used 1.8 vCPU-hours."]}}